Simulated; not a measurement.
{"formula": "SmUO4", "space_group": "R-3m", "property": "refractive index and optical absorption", "method": {"name": "r²SCAN+U by independent particles, moved to HSE06's gap, without excitons, local fields, phonons or spin–orbit coupling", "program": "our DFT code", "known_error": "We have no test on magnets or with 4f electrons held in the core, and in our tests on 54 other crystals with direct gaps over 1.2 eV, it missed the refractive index measured below the gap by 3% on average."}, "notes": ["Spin–orbit coupling, which is left out, splits a partly filled f shell, and may change the gap and this spectrum markedly.", "The onsets share the error of HSE06's gap. We have no test on such magnets, and in our tests on four magnetic dioxides of actinides HSE06 missed the measured gap by 0.3 eV on average.", "The remaining notes are on the crystal's structure and ground state.", "Sm is calculated as trivalent, with its 4f electrons held in the core, so their moment and levels are left out. Its PAW file is pslibrary's, regenerated with an added f projector that was set by agreement with VASP.", "Sm's empty 4f level may really lie below the conduction band, and narrow the gap.", "The ground state's moments on uranium are the spins alone, without the orbital moments that spin–orbit coupling brings. The real moments on uranium, and their order, may be quite different, or they may vanish.", "An order of f orbitals can distort a crystal far more here than it really does.", "The ground state's band edges weren't searched for again with spin–orbit coupling, so its gap with that may be too wide. VASP's runs for spin–orbit coupling didn't start from the ground state's filling of the orbitals, and with a U they may have ended in others.", "In our tests on UO₂, CeO₂ and CeF₃, the gap in r²SCAN+U was about 1 to 3 eV too narrow (against the measured gaps in Chen and Kaltsoyannis, J. Phys. Chem. C 126, 11426, 2022; Lukens et al., Chemical Science, 2023; and Itoh et al., Journal of Luminescence, 2009).", "With spin–orbit coupling a gap in r²SCAN+U is usually too narrow, so it needn't be nearer the real one than the gap without.", "The ground state's values with spin–orbit coupling are our DFT code's without it, plus the changes that VASP finds in r²SCAN+U, since our DFT code can't add it with our PAW files that hold 4f electrons in the core.", "r²SCAN+U can choose the wrong magnetic order, or give one to a crystal that really has none."], "caution": "Some of these results are doubtful; see the notes after them.", "structure": {"cell": {"a": 3.898, "c": 18.21}, "sites": [["Sm", "3a", 0, 0, 0], ["U", "3b", 0, 0, 0.5], ["O", "6c", 0, 0, 0.133], ["O", "6c", 0, 0, 0.3828]], "relaxed_in": "r²SCAN+U (U = 1 eV on uranium)", "starting_structure": "a calculated one from the Alexandria database"}, "values": {"refractive_index_at_long_wavelengths": 2.18, "electronic_permittivity": 4.76, "refractive_index_at_589_nm": 2.25, "refractive_index_at_589_nm_by_polarisation": {"across c": 2.24, "along c": 2.28}, "birefringence_at_long_wavelengths": 0.104, "birefringence_at_589_nm": 0.109, "abbe_number": 21, "onset_of_direct_absorption_at_1_per_μm_eV": 2.97, "onset_above_band_gap_eV": 0.23, "onset_of_direct_absorption_at_10_per_μm_eV": 4.77, "direct_absorption_at_589_nm_per_μm": 0, "efficiency_of_an_ideal_solar_cell_0.5_μm_thick_by_direct_absorption_percent": 4.3}, "ground_state": {"method": "r²SCAN+U", "program": "our DFT code", "energy_above_hull_meV_per_atom": 0, "magnetic_order_without_4f_moments": "antiferromagnetic"}, "notes_on_the_results": {"notes": ["Every transition is moved up by 1.36 eV, which makes the least direct gap 2.89 eV, as in HSE06. The band gap in HSE06 is 2.74 eV, and without phonons nothing is absorbed between the two.", "The transition across r²SCAN+U's least direct gap is forbidden or nearly so: its Kane energy 2|p|²/m is under 0.01 eV. No transition at that point up to 3.0 eV higher has a mean Kane energy of 1 eV.", "Some polarisation reaches 1 per μm at 2.93 eV, and at 4.87 eV all of them do, a spread of 1.94 eV. By axis, it is first reached at 2.95 eV across c and 4.73 eV along c. In between, the strongest absorption falls back to 1.3 per μm, at 4.52 eV.", "Up to 10 eV, the mean ε₂, smoothed by 0.1 eV, has peaks of 0.54 at 3.1 eV, 0.69 at 3.9 eV, 4.4 at 6.0 eV and 4.6 at 9.2 eV.", "Sunlight (AM1.5G) offers 3.6 mA/cm² above the band gap of 2.74 eV, of which a film 500 nm thick on a mirror, with no reflection at its front, absorbs 1.9 by direct transitions. With only the radiative loss of a perfect absorber with that gap, a film's efficiency would be 4.3%.", "In a magnet one shift for all transitions is crude, and those within an ion's own shell, which colour many such crystals, are missing. Its magnetic order, with its orbitals, has less symmetry than the given structure, and so adds to any difference between polarisations. Domains, or warmth, would average that part out. With uranium, spin–orbit coupling could lower the edge by anything from almost nothing to about 1.2 eV, and no value from this spectrum is corrected for that. If p, d or f levels of uranium form a band edge, spin–orbit coupling mixes them, which can brighten a weak or forbidden transition, though not one that parity forbids, and can shrink the spread between polarisations. The 4f electrons of Sm are held in the core, so every transition from or to them is missing, and the real crystal can absorb light below these onsets. r²SCAN+U misplaces the f levels of uranium, so the transitions from or to them are unreliable.", "The order of its spins splits polarisations that the given structure makes alike, so the spread of the onsets is unsure, and the birefringence may owe something to that order.", "The remaining notes are on the crystal's structure and ground state.", "Learned potentials relaxed some other structures of this formula and put them higher, and DFT didn't calculate them, so one may still be lower.", "An order of the f orbitals strains the crystal by up to 1.8% and shifts atoms by up to 0.02 Å, which is averaged out in the structure that is given."]}, "run_times": {"this_property": ["Our DFT code, HSE06 single point with band energies, 2 runs (12 atoms, 56 k-points, bands at 4 k-points, spin-polarised): 8.4 to 8.6 min each on 16 vCPUs (Intel Xeon).", "Our DFT code, PBEsol+U single point, 2 runs (12 atoms, 16 k-points, spin-polarised): 10 to 27 s each on 4 vCPUs (Intel Xeon).", "Our DFT code, PBEsol+U search for the lowest filling of the orbitals (12 atoms, 16 k-points, spin-polarised, light settings): 51 s on 4 vCPUs (Intel Xeon).", "Our DFT code, r²SCAN+U single point with independent-particle optics, 2 runs (12 atoms, 256 k-points, spin-polarised): 63 s (1 k-point for the optics, 52 empty bands) and 23 min (70 empty bands, k·p interpolation between the k-points) on 16 vCPUs (Intel Xeon).", "Together these used 11 vCPU-hours."]}}